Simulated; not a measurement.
{"formula": "NiS2", "space_group": "Pa-3", "property": "relaxed structure and ground state", "method": {"name": "OFR2", "program": "VASP 6.6.1", "in_general": "The crystal is relaxed with density functional theory in VASP, a plane-wave PAW code, using OFR2, a meta-GGA functional that takes the density's Laplacian in place of the orbitals' kinetic energy, with spin. DFT starts from a learned potential's guess (PET-MAD or PET-OMat) where that lies near the starting structure, and from the starting structure too where the guess goes far. A few collinear magnetic orders are tried wherever a moment survives, and the relaxation keeps the starting symmetry unless such an order lowers it. All this is at 0 K, for perfectly ordered crystals, without zero-point energy, spin–orbit coupling, a Hubbard U or long-range dispersion forces. VASP gives the energies, forces and stresses, and our own optimiser moves the atoms and the cell, with the stress corrected for the finite cutoff. In our tests 14 of 17 magnets with up to four atoms gave a result, for 4 to 38 core-hours each, and most larger ones hadn't after three hours on 16 CPUs. Its stress missed its energy's slope by enough to move the volumes of elemental H, Mn and Fe by 4 to 5%, and its forces on Zr were noisy by up to 0.08 eV/Å. Two elements that it doesn't take here converged in it to energies that seem too low by over 0.1 eV per atom, and a compound could do the same.", "caveats": ["The ground state's runs didn't search the filling of the open d or f shell, so a state of lower energy, perhaps with a gap, may have been missed.", "In our tests this functional took one or more elements, which it isn't run on, to energies that seem too low by over 0.1 eV per atom. A compound could do the same."]}, "structure": {"cell": {"a": 5.61}, "sites": [["Ni", "4a", 0, 0, 0], ["S", "8c", 0.3922, 0.3922, 0.3922]], "relaxed_in": "OFR2", "starting_structure": "a measured one from the Crystallography Open Database", "before_relaxation": {"space_group": "Pa-3", "cell": {"a": 5.686}, "sites": [["Ni", "4a", 0, 0, 0], ["S", "8c", 0.3948, 0.3948, 0.3948]]}}, "values": {"volume_Å3_per_atom": 14.71, "density_g_per_cm3": 4.62, "formation_energy_eV_per_atom": -0.361, "band_gap_eV": 0.0, "magnetic_order": "antiferromagnetic", "net_spin_moment_μB_per_formula_unit": 0.0, "largest_atomic_spin_moment_μB": 0.99}, "measured": ["Measured at 295 K: a = 5.686 Å (Zeitschrift für Kristallographie 186, 213, 1989; COD 9008392). The relaxed volume is 4.0% smaller. In the measured cell, the relaxed fractional coordinates put every atom within 0.03 Å of its measured place."], "notes_on_the_results": {"notes": ["Relaxed NiS₂: space group Pa-3, 12 atoms in the primitive cell, 14.71 Å³ per atom, 4.62 g/cm³", "Neighbours: Ni has 6 S at 2.36 Å [NiS₆ octahedron, angles 86 to 94°]. S has 1 S at 2.09 Å and 3 Ni at 2.36 Å. The shortest Ni–Ni distance is 3.97 Å.", "Formation energy: −0.361 eV per atom, from ferromagnetic fcc Ni (space group Fm-3m) and orthorhombic S₈ (space group Fddd).", "Magnetism: antiferromagnetic, with no net moment. Spins are opposed in 2/3 of the Ni–Ni pairs at 3.97 Å and in none at 5.61 Å. The spins form alternating (100) layers, 2.8 Å apart. The moments within atomic spheres, whose radii are about 0.4 of each atom's shortest bond and so grow with it, are Ni ±0.99, S ±0.04 μB. A first search missed these moments, which only some starts reach. DFT often gives such a metal moments that the real one lacks, so these may not be real.", "This is the lowest state found from nine collinear starts. On the structure relaxed from parallel spins, rougher runs with fewer k-points give the states these energies in meV per Ni, by the share of Ni–Ni pairs that are opposed: this order (2/3 at 3.94 Å), −79; half at 3.94 Å, −61; parallel (0.1 μB on Ni), 0. With each relaxed and with the full k-points, this state lies 92 meV per Ni below parallel spins.", "This order strains the crystal by up to 0.6%, which is averaged out in the structure above.", "Band gap (OFR2): none, so it is a metal. The density of states at the Fermi level, averaged over about 0.1 eV, is 0.40 per eV per atom."]}, "run_times": {"this_calculation": ["VASP, OFR2 single point, 6 runs (12 atoms, light settings): from 1.9 min (128 k-points) to 4.0 min (32 k-points, spin-polarised) on 4 vCPUs (AMD EPYC), summing to 19 min.", "VASP, OFR2 single point, 12 runs (spin-polarised): from 2.1 min (12 atoms, 128 k-points, light settings) to 13 min (24 atoms, 64 k-points, light settings) on 16 vCPUs, summing to 63 min.", "The learned potential PET-OMat, finite-difference Hessian to precondition DFT's relaxation, 5 runs (12 atoms): 8 to 10 s each on 4 vCPUs (Intel Xeon), summing to 47 s.", "VASP, OFR2 relaxation, 4 runs (12 atoms, spin-polarised): from 7.3 min (108 k-points, 4 steps) to 12 min (108 k-points, 6 steps) on 16 vCPUs, summing to 36 min.", "VASP, OFR2 relaxation (12 atoms, 250 k-points, spin-polarised, 3 steps): 5.8 min on 32 vCPUs (Intel Xeon).", "VASP, OFR2 single point with band energies (12 atoms, 250 k-points, bands at 211 k-points, spin-polarised): 6.0 min on 32 vCPUs (Intel Xeon).", "Together these used 34 vCPU-hours."]}}